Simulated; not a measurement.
{"formula": "Mg2CoRh9", "space_group": "P4/mmm", "property": "Bader charges", "method": {"name": "r²SCAN, with Bader's analysis of the density", "program": "our DFT code", "known_error": "In our tests on over 100 crystals, our DFT code's and VASP's mean charges of an element differed by 0.01 e in the median, and by about 0.3 e at most, in perchlorates, where our DFT code's match a calculation with all the electrons."}, "notes": ["Sites are numbered by element in the order of the structure's list, and are given only where an element's atoms differ by 0.05 e or more.", "A Bader charge is not an oxidation state: in a salt it's usually smaller, and in an alloy it also counts how the atoms share the space.", "Our own script averages the atoms' charges, and gives any maximum of the density on a bond between two like atoms of a non-metal or metalloid to those atoms.", "Electrons between the atoms, as in an electride, count as an atom's unless the density has a maximum there.", "The remaining notes are on the crystal's structure and ground state.", "r²SCAN puts the magnetic metals Cr, Fe and Co too low in energy beside many of their compounds, so one that has been made can seem unstable, most of all where that element is among its competing phases.", "r²SCAN can give a metal moments that are too large, or that the real one lacks, and can choose the wrong order."], "caution": "The crystal's structure or ground state is in some doubt; see the notes after the results.", "values": {"mean_charges_e": {"Mg": 1.62, "Co": 0.51, "Rh": -0.42}, "charges_of_unlike_sites_e": {"Rh1": -0.14, "Rh2": -0.53, "Rh3": -0.58, "Rh4": -0.35}, "mean_basin_volumes_Å3": {"Mg": 4.9, "Co": 10.1, "Rh": 16.3}}, "structure": {"cell": {"a": 3.795, "c": 11.555}, "sites": [["Mg", "2g", 0, 0, 0.331], ["Co", "1a", 0, 0, 0], ["Rh", "1c", 0.5, 0.5, 0], ["Rh", "2e", 0, 0.5, 0.5], ["Rh", "2h", 0.5, 0.5, 0.329], ["Rh", "4i", 0, 0.5, 0.1585]], "relaxed_in": "r²SCAN", "starting_structure": "a calculated one from the Alexandria database"}, "ground_state": {"method": "r²SCAN", "program": "our DFT code", "energy_above_hull_meV_per_atom": 66, "magnetic_order": "antiferromagnetic", "kind_of_order_is_decided_in_this_method": false}, "notes_on_the_results": {"notes": ["The remaining notes are on the crystal's structure and ground state.", "The magnetic order is undecided, since the lowest states are too close to rank with confidence."]}, "run_times": {"this_property": ["Our DFT code, r²SCAN single point with Bader charges (24 atoms, 324 k-points, spin-polarised): 11 min on 16 vCPUs (Intel Xeon)."]}}